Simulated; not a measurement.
{"formula": "InAlSb2", "space_group": "I-42d", "property": "Pockels effect", "method": {"name": "r²SCAN perturbation theory for χ⁽²⁾, the Raman tensors and the Born charges, and r²SCAN+rVV10 finite displacements for the vibrations at Γ, in a clamped cell at 0 K and at low optical frequency", "program": "The DFT code, with our own scripts for combining those by Veithen, Gonze and Ghosez's formula", "known_error": "In our tests on three crystals whose gaps in r²SCAN are under 1.5 eV, CdSe's r was 0.9 times the measured one, GaAs's 1.4 times, and CuCl's had the wrong sign."}, "notes": ["r is in Voigt's notation, with x, y and z along a, b and c. Symmetry gives the entries that aren't listed, and all change sign in the inverted crystal.", "Each largest value is over all polarisations of the light and directions of the field. The field's sense, which isn't given, is the one that makes r positive, and its parts' signs follow that.", "A field E changes the refractive index n by −n³rE/2.", "The values leave out spin–orbit coupling.", "The remaining notes are on the crystal's structure and ground state.", "Without spin–orbit coupling, a narrow gap in r²SCAN+rVV10 of a compound of Sb, Te, Hg or Tl can be too wide as well as too narrow.", "With spin–orbit coupling a gap in r²SCAN+rVV10 is usually too narrow, so it needn't be nearer the real one than the gap without."], "caution": "Some of these results are doubtful; see the notes after them.", "values": {"largest_r_pm_per_V": 3.91, "largest_n3r_pm_per_V": 163, "largest_n3r_over_the_permittivity_along_the_field_pm_per_V": 11.9, "of_the_largest_r": {"light_polarised": "at θ = 57° from z and φ = 45° from x", "field": "at θ = 51° from z and φ = 45° from x", "electrons_part_pm_per_V": 4.64, "ions_part_pm_per_V": -0.73, "clamped_permittivity_along_the_field": 13.7, "vibrations_that_give_most": [{"frequency_cm-1": 306, "part_pm_per_V": -0.28, "kinetic_energy": "85% on Al and 15% on Sb"}, {"frequency_cm-1": 177, "part_pm_per_V": -0.25, "kinetic_energy": "59% on Sb and 41% on In"}, {"frequency_cm-1": 71, "part_pm_per_V": 0.2, "kinetic_energy": "59% on Sb, 29% on In and 12% on Al"}]}, "r_pm_per_V": {"r63": -3.54, "r41": -3.3}, "electrons_parts_pm_per_V": {"r63": -3.98, "r41": -4.06}, "ions_parts_pm_per_V": {"r63": 0.44, "r41": 0.76}, "refractive_indices_for_light_polarised": {"across c": 3.476, "along c": 3.443}}, "structure": {"cell": {"a": 6.335, "c": 12.638}, "sites": [["In", "4a", 0, 0, 0], ["Al", "4b", 0, 0, 0.5], ["Sb", "8d", 0.271, 0.25, 0.125]], "relaxed_in": "r²SCAN+rVV10", "starting_structure": "a calculated one from the Alexandria database"}, "ground_state": {"method": "r²SCAN+rVV10", "program": "dft", "energy_above_hull_meV_per_atom": 0, "magnetic_order": "none"}, "notes_on_the_results": {"notes": ["The electrons' response keeps r²SCAN's own gap, which is about 1.1 eV on its k-mesh, though a mesh can miss the band edges. The cell is clamped, as above its acoustic resonances, so the part that a piezoelectric strain adds is left out.", "The product n³r is largest for about the same light and field as r.", "The ratio of n³r to the clamped permittivity along the field is largest for about the same light and field as r.", "The k-points, the basis and the real-space grids leave an error of up to about 14% of the largest entry of χ⁽²⁾ or of the Raman tensors. That is the program's own bound, whose part from the k-points was 2 to 25 times the true error in our tests."]}, "run_times": {"this_property": ["r²SCAN DFPT Raman tensors and χ⁽²⁾ with their ground state, 2 runs (8 atoms): 51 min (4×4×4 k-mesh, 640-point k-mesh for the field's response in a reduced basis) and 88 min (5×5×5 k-mesh, 1,200-point k-mesh for the field's response in a reduced basis) on 16 vCPUs (Intel Xeon).", "r²SCAN+rVV10 finite-difference Γ-point phonons with their ground state (8 atoms, 5×5×5 k-mesh): 1.8 min on 16 vCPUs (AMD EPYC).", "r²SCAN DFPT permittivity and Born charges with their ground state (8 atoms, 5×5×5 k-mesh, 10×10×10 k-mesh for the field's response in a reduced basis): 2.9 min on 16 vCPUs (AMD EPYC).", "Together these used 38 vCPU-hours."]}}